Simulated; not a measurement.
{"series": "Crystals of Co with 1 ligand bound by 9 C", "what_changes": "the ligands, or the crystal's form", "about": "These values are gathered from the members' own records, and the series may have further members that aren't given here. A pair of members is compared in the methods that have both. The methods disagree on it if two put it in opposite orders, each by more than any stated margin, and it's otherwise too close to tell if one is within that margin. Signs are counted likewise. A percentage is null where the mean size is within the margin. Agreement between methods doesn't show that they're right.", "quantities": [{"quantity": "the static energy of sublimation, in kJ/mol", "methods_and_checks": ["Plane-wave PAW DFT in VASP 6.6.1, at 520 eV, without spin–orbit coupling. rev-vdW-DF2 relaxed the crystal, with its cell and in its starting symmetry unless a mode at Γ proved clearly unstable, and the free molecule. r²SCAN-D4, r²SCAN+rVV10 and, in all but the dearest crystals, PBE0-D4 are single points on those structures. The compound is taken to stay this crystal and to evaporate whole: melting, other crystal forms, the loss of a ligand and decomposition weren't calculated, so a value doesn't show that it can be sublimed. In a check against measurements, rev-vdW-DF2 met our marks for enthalpies and temperatures, but missed our mark for changes between like compounds. They're mostly halides, carbonyls, cyclopentadienyls and β-diketonates, with no amide or alkoxide. Some vibrations, single points and gases' shapes were redone after its first scores. On 69 measured crystals the enthalpy's mean error was 13% in rev-vdW-DF2, 13% in r²SCAN-D4, 19% in r²SCAN+rVV10 and 11% in PBE0-D4, with biases of +8%, +3%, +17% and +3%. Part of that is the measurements', as two of one compound differ by 13% on average, in the 39 that have several. In rev-vdW-DF2 the change between 92 like pairs was off by 14 kJ/mol (81% of its mean size), with the right sign in 40 of the 53 changes of 10 kJ/mol or more. On 29, the kelvins at which a measured pressure is reached were off by 8%, 12%, 8% and 12%, in that order of methods, and the pressures by a mean 1.0, 1.6, 1.0 and 1.7 powers of ten. For the 16 metal-organics, hypothetical packings included, log10 of the calculated pressure over the measured one averaged +1.2, +1.9, +0.1 and +2.4, and 9 M(acac)3's entropies of sublimation were 12 to 20% too high, which r²SCAN+rVV10's high enthalpies offset. Hypothetical packings were off by 24% in 25 enthalpies and 15% in 6 temperatures, in rev-vdW-DF2. The worst temperature, ZrBr4's, was off by -44%."], "members": [{"member": "Co(C15H21Si) (C15H21Si is CC1=C(C)C(C[Si](C)(C)c2ccc[cH-]2)=C1C) in P-1, COD 4074071", "rev-vdW-DF2": 100.9, "r²SCAN-D4": 90.4, "r²SCAN+rVV10": 103.3, "PBE0-D4": 89.2}, {"member": "Co(C19H29Si) (C19H29Si is CC1=C(C)C(C[Si]([c-]2cccc2)(C(C)C)C(C)C)=C1C) in P2_1/c, COD 4074070", "rev-vdW-DF2": 118.9, "r²SCAN-D4": 105.0, "r²SCAN+rVV10": 122.0, "PBE0-D4": 100.9}], "agreement": {"margin": 2.0, "all methods": {"on_each_member's_sign": {"agree": 2, "disagree": 0}, "on_each_pair's_order": {"agree": 1, "disagree": 0}}, "r²SCAN-D4 against rev-vdW-DF2": {"on_each_member's_sign": {"agree": 2, "disagree": 0}, "on_each_pair's_order": {"agree": 1, "disagree": 0}, "mean_difference": -12.2, "mean_absolute_difference_as_percent_of_the_mean_size": 11.1, "mean_absolute_difference_in_changes_between_members_as_percent_of_their_mean_size": 18.9}, "r²SCAN+rVV10 against rev-vdW-DF2": {"on_each_member's_sign": {"agree": 2, "disagree": 0}, "on_each_pair's_order": {"agree": 1, "disagree": 0}, "mean_difference": 2.75, "mean_absolute_difference_as_percent_of_the_mean_size": 2.5, "mean_absolute_difference_in_changes_between_members_as_percent_of_their_mean_size": 3.9}, "PBE0-D4 against rev-vdW-DF2": {"on_each_member's_sign": {"agree": 2, "disagree": 0}, "on_each_pair's_order": {"agree": 1, "disagree": 0}, "mean_difference": -14.9, "mean_absolute_difference_as_percent_of_the_mean_size": 13.5, "mean_absolute_difference_in_changes_between_members_as_percent_of_their_mean_size": 35.0}}}]}